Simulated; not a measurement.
{"formula": "Cs2PaCl7", "space_group": "C2/c", "property": "electric field gradients and quadrupole couplings", "method": {"name": "r²SCAN+rVV10", "program": "dft", "known_error": "In our tests on 74 crystals, 83 quadrupole couplings of various elements lay typically 10% from the measured ones, and within 25% four times in five, though small ones can be far off."}, "notes": ["The gradients are for atoms at rest. Vzz is the tensor's principal value of largest size. A coupling is the size of eQVzz/h, for the isotope's tabulated quadrupole moment Q (Stone, IAEA, INDC(NDS)-0833, 2021). A site's number counts its element's sites in the structure's order. The gradients are calculated with harder PAW data than usual, which can change the gradients at elements other than Pa by about a tenth.", "Spin–orbit coupling is left out, which can move the gradients at and beside Pa. In our tests it moved some heavy elements' by next to nothing, and Bi's in Bi₂Se₃ by over half.", "The remaining notes are on the crystal's structure and ground state.", "Few compounds of Pa have been made, so a missing competing phase is likelier than usual.", "Where empty 5f levels set the gap, that in r²SCAN+rVV10 can be far narrower than a hybrid functional's, and we haven't tested it against measurement.", "With spin–orbit coupling a gap in r²SCAN+rVV10 is usually too narrow, so it needn't be nearer the real one than the gap without."], "caution": "The crystal's structure or ground state is in some doubt; see the notes after the results.", "values": {"sites": {"Cs": {"Vzz_1e21_V_per_m2": -4.14, "asymmetry": 0.25, "isotope": "133Cs", "quadrupole_coupling_size_MHz": 0.343, "highest_NQR_line_MHz": 0.073}, "Pa": {"Vzz_1e21_V_per_m2": -23.6, "asymmetry": 0.5, "Vzz_axis": "at 46° to its shortest bond (to Cl)"}, "Cl1": {"Vzz_1e21_V_per_m2": 7.94, "asymmetry": 0.26, "isotope": "35Cl", "quadrupole_coupling_size_MHz": 15.7, "highest_NQR_line_MHz": 7.92}, "Cl2": {"Vzz_1e21_V_per_m2": 5.85, "asymmetry": 0.66, "isotope": "35Cl", "quadrupole_coupling_size_MHz": 11.6, "highest_NQR_line_MHz": 6.18}, "Cl3": {"Vzz_1e21_V_per_m2": 7.18, "asymmetry": 0.27, "isotope": "35Cl", "quadrupole_coupling_size_MHz": 14.2, "highest_NQR_line_MHz": 7.18}, "Cl4": {"Vzz_1e21_V_per_m2": 6.09, "asymmetry": 0.34, "isotope": "35Cl", "quadrupole_coupling_size_MHz": 12.0, "highest_NQR_line_MHz": 6.13}}}, "structure": {"cell": {"a": 18.144, "b": 8.696, "c": 10.989, "beta": 134.39}, "sites": [["Cs", "8f", 0.1652, -0.0171, 0.2039], ["Pa", "4e", 0, 0.5672, 0.25], ["Cl", "4e", 0, 0.8856, 0.25], ["Cl", "8f", 0.0801, 0.3497, 0.0505], ["Cl", "8f", 0.1152, 0.3233, 0.4365], ["Cl", "8f", 0.1741, 0.3753, 0.8437]], "relaxed_in": "r²SCAN+rVV10", "starting_structure": "a calculated one from the Alexandria database"}, "ground_state": {"method": "r²SCAN+rVV10", "program": "dft", "energy_above_hull_meV_per_atom": 18, "magnetic_order": "none"}, "notes_on_the_results": {"notes": ["The remaining notes are on the crystal's structure and ground state.", "The crystal's relaxation moved far from the starting structure."]}, "run_times": {"this_property": ["r²SCAN+rVV10 single point with electric field gradients (20 atoms, 72 k-points, 800 eV cutoff): 3.5 min on 16 vCPUs (Intel Xeon)."]}}